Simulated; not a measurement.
{"title": "A matched pair for the selective deposition of Ru: Ru(EtCp)(dmpd), with no inhibitor, on Ru(0001) and on HfO₂", "precursor": "Ru(EtCp)(dmpd) [(2,4-dimethylpentadienyl)(ethylcyclopentadienyl)ruthenium]", "co-reactant": "H₂ [hydrogen]", "series": ["Selective deposition: each precursor, with no inhibitor, on two surfaces. The first is bare Ru(0001), and the second is amorphous HfO₂ with 6.7 OH per nm²", "Selective deposition: Ru(EtCp)(dmpd) [(2,4-dimethylpentadienyl)(ethylcyclopentadienyl)ruthenium], with no inhibitor, on two surfaces. The first is bare Ru(0001), and the second is each member in turn"], "method": "Plane-wave PAW DFT, on periodic slabs. Learned potentials quenched any glass and proposed the poses and paths, and r²SCAN+rVV10 refined the lowest, so it gives the structures, bond lengths and charges. The other functionals' energies are single points on those structures, with hybrids only where the slab has a gap. A lower pose or path may exist, and only a few sorts of first reaction were searched.", "known_errors": "Such calculations failed our test of whether they predict a measured selectivity. A kinetic rule, which we fixed beforehand, turned their energies into a call of growth on one surface, on the other, or with no selectivity. It was right for 22 of 50 published cases (44%), where always saying “no selectivity” is right for 25. Of the 25 selective cases it got 6 and had 3 backwards, and it called 9 of the other 25 selective. Where all the functionals agreed it was right for 19 of 38. On 24 further cases it got 11, as does that same guess. This tests the slabs, the energies and that rule together, and says nothing of any one energy's accuracy. The simpler comparisons of rates that are given here weren't tested themselves, and neither they nor the methods' agreement should be read as a forecast of whether or where a film grows. Each surface is one small, ideal patch, which is taken to stay as it is. A rate is that of the most reactive site that was found, however scarce, so a face with few such sites can seem as reactive as one with many. Steps, grain boundaries, dirt, later reactions, the precursor's decomposition in the gas and the growth of nuclei are left out, so a ratio of first steps' rates isn't a film's selectivity. This method's transition states missed our check against measurements: r²SCAN+rVV10 put 18 of 19, mostly of small molecules on silicon and metals, lower against the gas than experiments do, and was off by 0.38 eV on average (76% of their mean size, or 3.7 decades in a rate at 250 °C), and rev-vdW-DF2 by 0.30 eV (59%). A second check judged r²SCAN+rVV10's mean errors by pass marks that we fixed beforehand. Its measurements are mostly of small molecules, and its desorptions mostly of weakly bound ones, near 200 K. The 55 free-energy barriers to desorption from metals were 22% off, mostly too high, which passes, but is no better than guessing one value for all (rev-vdW-DF2 was 30% off, mostly too low, and misses). Without Au and Ag r²SCAN+rVV10's error is 32%, which would miss. The 31 on bare oxides and graphite were 18% off, which passes (rev-vdW-DF2 was 29% off, and misses). The 20 prefactors of desorption were 1.5 decades off, mostly too high, which only just passes, but is no better than guessing one value for all. The 16 free-energy barriers to a first reaction on metals were 26% off, mostly too low, which misses (rev-vdW-DF2 was 26% off, mostly too low, and misses). The 14 free-energy barriers to a layer's decomposition on metals were 51% off, mostly too high, which misses, and is no better than guessing one value for all (rev-vdW-DF2 was 50% off, and misses). The worst was four times too high, in a perfect layer that left its fragments no free site, and 3 more layers gave no value. The 10 chances that a precursor reacts at a collision were 4.2 decades off, too high in 8, which misses, and is no better than guessing one value for all (rev-vdW-DF2 was 4.0 decades off, too high in 8, and misses). About half of those references are our estimates from the dose that saturates a face, whereas the calculation is for its best site. The 12 chances that H₂ or CH₄ reacts at a collision with a metal were 1.6 decades off, too high in 12, which passes (rev-vdW-DF2 was 1.0 decades off, too high in 10, and passes). The 43 full layers' densities were 27% off, which misses. On metals the outcome was right for 42 of 43 molecules that react on heating, and 18 of 27 that leave whole, which misses. Another 5 of its slowest cases hadn't ended. No rate was checked for a precursor of Mo, Ru or Hf, on a native oxide, or for any precursor on a layer.", "definitions": "Energies are electronic ones, in eV, with no zero-point term. A binding energy, a top and a reaction energy count from the surface and the molecule apart, and are negative where they lie lower. A reaction's top is its highest saddle, or what stands in for one, and its products may lie higher still. Its barrier is that top above the whole molecule's bound state, as it's given. No barrier was searched between that state and the gas or a path's start, so the desorption barrier is taken as the binding's size. A reaction's values are those of the site where its path was followed, and its product may lie lower at another. A table of the fastest reaction's rates takes each method's own fastest at each temperature. A star marks what is bound to the surface, and ·H a molecule or ligand that has taken up a hydrogen.", "rates": {"about": "Rates are by transition-state theory, from each named method's energies on r²SCAN+rVV10's structures, with a value for each temperature. The spread is the range of the methods' logarithms. rev-vdW-DF2 and optB88-vdW are close kin, so their agreement shows little. Gases are ideal, with their translation, rigid rotation, symmetry number and spin. Calculated vibrations are r²SCAN+rVV10's harmonic ones, of the whole molecule and of the surface's light atoms that it engages. A small imaginary one counts as real, and any under 50 cm⁻¹ is raised to that. Estimated vibrations come from a rule of ours, which turns a gas's rigid motions into soft vibrations and is fitted to calculated ones, so their prefactors are only typical ones. On 919 calculated states, most of them outside that fit, it misses the free energy's thermal part by 12% on average (about 13-fold in a rate at 280 °C), and by far more with bulky ligands, so it's shifted to match a like calculated state where there is one. Where H₂ meets a precursor's fragment, the estimate for a top or an added product is instead the median of the like calculated ones, which misses those by 7% on average. Every site is taken to cover 0.2 nm², to match the calculated one, to ignore its neighbours and to trap each molecule that strikes it while it's empty. Desorption follows from that by detailed balance. “At once” marks a constant over kT/h, about 10¹³ s⁻¹, where this theory fails and no spread is given. A reaction's rate is how fast an unreacted site is converted for good, if that were its only reaction. A product can fall back until its by-product leaves, or until a further step uses it up, which is assumed to take a second. Only the time that a site spends unreacted is counted, so a rate can exceed that step's. An H atom that splits off an arriving molecule on a metal is assumed not to return. The rate includes the wait for a molecule, so it can't exceed the collisions, and methods that all reach that limit may still differ on the barrier. Tunnelling, other conformers and a weakly bound molecule's free gliding are left out, so the spread isn't the whole error. These are single steps on an ideal face, and not rates of growth.", "celsius": [150, 250, 350], "pressures_Pa": {"precursor": 10, "co-reactant": 100}}, "surfaces": {"Ru(0001)": {"is": "bare Ru(0001)", "work_function_eV": {"r²SCAN+rVV10": 5.15}}, "HfO₂": {"is": "amorphous HfO₂ with 6.7 OH per nm²", "note": "This is one patch of 1.2 nm² of one glass, whose sites differ from each other and from other patches'.", "slab's_band_edges_from_the_vacuum_eV": {"r²SCAN+rVV10": {"highest_filled": -5.69, "lowest_empty": -1.4}, "HSE06-D3(BJ)": {"highest_filled": -6.39, "lowest_empty": -1.07}}}}, "precursor_on_the_clean_surfaces": {"Ru(0001)": {"cell": "1.01 nm², 64 atoms before the gas, 3×3 k-points and 510 eV", "doubts": ["Some of these results are doubtful; see the notes after them."], "whole_molecule": {"held_by": "3 bonds between its Ru and the face's Ru and 7 bonds between its C and the face's Ru", "shortest_distances_Å": {"its Ru to the face's Ru": 2.6, "its C to the face's Ru": 2.1}, "its_most_stretched_bond": "Ru–C, by 100%", "bader_charge_of_the_bound_molecule_e": -0.73, "binding_energy_eV": {"r²SCAN+rVV10": -3.23, "rev-vdW-DF2": -2.71, "optB88-vdW": -2.52, "spread": "0.71 eV (22%)"}, "vibrations": "calculated", "desorption": {"log10_prefactor_per_second_at_250_C": 19.5, "log10_rate_constant_per_second": {"r²SCAN+rVV10": [-21.1, -13.4, -8.1], "rev-vdW-DF2": [-14.9, -8.3, -3.9], "optB88-vdW": [-12.7, -6.5, -2.3], "spread": [8.4, 6.9, 5.8]}}}, "fastest_reaction_by_r²SCAN+rVV10_at_250_C": {"equation": "Ru(EtCp)(dmpd) → C₁₄H₁₉Ru* + H*, by C–H scission", "doubts": ["Its top is the highest structure on the lowest way through all that DFT's search calculated, and may be no true saddle.", "Some of these results are doubtful; see the notes after them."], "sort": "scission of one of its C–H bonds", "lengths_at_its_top_Å": {"C–H, parting": 1.54}, "bader_charge_of_the_gas's_atoms_at_its_end_e": -1.09, "barrier_eV": {"r²SCAN+rVV10": 0.22, "rev-vdW-DF2": 0.22, "optB88-vdW": 0.28, "spread": "0.06 eV (27%)"}, "top_eV": {"r²SCAN+rVV10": -3.01, "rev-vdW-DF2": -2.49, "optB88-vdW": -2.24, "spread": "0.77 eV (26%)"}, "reaction_energy_eV": {"r²SCAN+rVV10": -3.53, "rev-vdW-DF2": -2.98, "optB88-vdW": -2.74, "spread": "0.79 eV (22%)"}, "vibrations": "calculated", "log10_prefactor_per_second_at_250_C": 13.0, "notes_on_the_results": {"doubts": ["An approximate top stands in for its transition state, so its rate is rough."]}}, "log10_rate_of_the_fastest_reaction_per_site_per_second": {"r²SCAN+rVV10": [4.2, 4.1, 4.1], "rev-vdW-DF2": [4.2, 4.1, 4.1], "optB88-vdW": [4.2, 4.1, 4.1], "spread": [0.0, 0.0, 0.0]}, "notes_on_the_results": {"doubts": ["The bound molecule comes within 2.5 Å of its periodic image, so its energy includes that contact.", "The bound molecule has a bond far longer than in the gas (Ru–C, by 100%), so it's only loosely called whole. Its binding, and the barriers that count from it, are those of a molecule that has already opened or partly come apart."]}}, "HfO₂": {"cell": "1.19 nm², 105 atoms before the gas, 1×1 k-points and 540 eV", "whole_molecule": {"held_by": "no bond or hydrogen bond, going by distances", "shortest_distances_Å": {"its H to the face's Hf": 2.81}, "bader_charge_of_the_bound_molecule_e": 0.04, "binding_energy_eV": {"r²SCAN+rVV10": -1.43, "rev-vdW-DF2": -1.15, "optB88-vdW": -1.5, "HSE06-D3(BJ)": -1.63, "ωB97M-V": -1.55, "spread": "0.48 eV (34%)"}, "vibrations": "calculated", "desorption": {"log10_prefactor_per_second_at_250_C": 18.0, "log10_rate_constant_per_second": {"r²SCAN+rVV10": [2.5, 5.5, 7.5], "rev-vdW-DF2": [5.8, 8.2, 9.7], "optB88-vdW": [1.7, 4.8, 6.9], "HSE06-D3(BJ)": [0.0, 3.5, 5.8], "ωB97M-V": [1.1, 4.3, 6.5], "spread": [5.8, 4.7, 3.9]}}}, "fastest_reaction_by_r²SCAN+rVV10_at_250_C": {"equation": "O–H* + Ru(EtCp)(dmpd) → O–Ru(EtCp)* + Hdmpd", "sort": "exchange of its dmpd with the face's O–H", "lengths_at_its_top_Å": {"O–H, parting": 2.01, "H–C, forming": 1.11, "Ru–O, forming": 3.03}, "barrier_eV": {"r²SCAN+rVV10": 1.33, "rev-vdW-DF2": 1.26, "optB88-vdW": 1.2, "HSE06-D3(BJ)": 1.55, "ωB97M-V": 1.51, "spread": "0.35 eV (26%)"}, "top_eV": {"r²SCAN+rVV10": -0.1, "rev-vdW-DF2": 0.11, "optB88-vdW": -0.3, "HSE06-D3(BJ)": -0.09, "ωB97M-V": -0.03, "spread": "0.41 eV (410%)"}, "reaction_energy_with_the_by_product_in_the_gas_eV": {"r²SCAN+rVV10": 0.46, "rev-vdW-DF2": 0.59, "optB88-vdW": 0.34, "HSE06-D3(BJ)": 0.31, "ωB97M-V": 0.34, "spread": "0.28 eV (61%)"}, "desorption_barrier_of_the_by_product_eV": {"r²SCAN+rVV10": 1.23, "rev-vdW-DF2": 1.13, "optB88-vdW": 1.27, "HSE06-D3(BJ)": 0.99, "ωB97M-V": 1.0, "spread": "0.28 eV (23%)"}, "vibrations": "calculated", "log10_prefactor_per_second_at_250_C": 11.9}, "log10_rate_of_the_fastest_reaction_per_site_per_second": {"r²SCAN+rVV10": [-3.8, -2.1, -2.1], "rev-vdW-DF2": [-4.6, -4.1, -3.8], "optB88-vdW": [-2.4, -0.3, -0.5], "HSE06-D3(BJ)": [-6.4, -3.0, -2.2], "ωB97M-V": [-6.0, -3.0, -2.6], "spread": [4.0, 3.8, 3.3]}, "other_reactions": [{"equation": "O–H* + Ru(EtCp)(dmpd) → O–Ru(dmpd)* + EtCpH", "doubts": ["Some of these results are doubtful; see the notes after them."], "r²SCAN+rVV10": {"top_eV": 0.61, "reaction_energy_with_the_by_product_in_the_gas_eV": 0.69}, "notes_on_the_results": {"doubts": ["On its path the molecule comes near its periodic image, so the values include that contact."]}}]}}, "co_reactant_on_the_clean_surface": {"Ru(0001)": {"cell": "1.01 nm², 64 atoms before the gas, 3×3 k-points and 510 eV", "doubts": ["Some of these results are doubtful; see the notes after them."], "whole_molecule": {"held_by": "2 bonds between its H and the face's Ru", "shortest_distances_Å": {"its H to the face's Ru": 1.7}, "its_most_stretched_bond": "H–H, by 28%", "bader_charge_of_the_bound_molecule_e": -0.07, "binding_energy_eV": {"r²SCAN+rVV10": -0.68, "rev-vdW-DF2": -0.51, "optB88-vdW": -0.43, "spread": "0.25 eV (37%)"}, "vibrations": "calculated", "desorption": {"log10_prefactor_per_second_at_250_C": 14.7, "log10_rate_constant_per_second": {"r²SCAN+rVV10": [7.1, 8.5, 9.5], "rev-vdW-DF2": [9.1, 10.2, 10.9], "optB88-vdW": [10.1, 11.0, 11.6], "spread": [3.0, 2.5, 2.1]}}}, "fastest_reaction_by_r²SCAN+rVV10_at_250_C": {"equation": "H₂ → H* + H*", "doubts": ["Some of these results are doubtful; see the notes after them."], "sort": "scission of its H–H bond", "lengths_at_its_top_Å": {"H–H, parting": 1.17}, "bader_charge_of_the_gas's_atoms_at_its_end_e": -0.56, "barrier_eV": {"r²SCAN+rVV10": 0.02, "rev-vdW-DF2": 0.03, "optB88-vdW": 0.04, "spread": "0.02 eV"}, "top_eV": {"r²SCAN+rVV10": -0.66, "rev-vdW-DF2": -0.48, "optB88-vdW": -0.38, "spread": "0.28 eV (42%)"}, "reaction_energy_eV": {"r²SCAN+rVV10": -1.38, "rev-vdW-DF2": -1.17, "optB88-vdW": -1.04, "spread": "0.34 eV (25%)"}, "vibrations": "calculated", "notes_on_the_results": {"doubts": ["By r²SCAN+rVV10 at 250 °C its H could return within a second, so its rate holds only if that H is carried off."]}}, "log10_rate_of_the_fastest_reaction_per_site_per_second": {"r²SCAN+rVV10": [6.3, 6.2, 6.2], "rev-vdW-DF2": [6.3, 6.2, 6.2], "optB88-vdW": [6.3, 6.2, 6.2], "spread": [0.0, 0.0, 0.0]}, "notes_on_the_results": {"doubts": ["The bound molecule has a bond far longer than in the gas (H–H, by 28%), so it's only loosely called whole."]}}}, "co_reactant_on_what_the_precursor_leaves_at_250_C": {"HfO₂": {"the_fragment": "It's the product of O–H* + Ru(EtCp)(dmpd) → O–Ru(EtCp)* + Hdmpd. The fragment is taken as given. By r²SCAN+rVV10 at 250 °C and 10 Pa it forms at 10^-2.1 s⁻¹ for each site. An atom that is called the face's may be the fragment's.", "cell": "1.19 nm², 121 atoms before the gas, 1×1 k-points and 540 eV", "whole_molecule": {"held_by": "2 bonds between its H and the face's Ru", "shortest_distances_Å": {"its H to the face's Ru": 1.74}, "its_most_stretched_bond": "H–H, by 15%", "bader_charge_of_the_bound_molecule_e": -0.04, "binding_energy_eV": {"r²SCAN+rVV10": -0.24, "rev-vdW-DF2": -0.18, "optB88-vdW": -0.16, "HSE06-D3(BJ)": -0.23, "ωB97M-V": -0.22, "spread": "0.08 eV (33%)"}, "vibrations": "calculated", "desorption": {"log10_rate_constant_per_second": {"r²SCAN+rVV10": ["at once", "at once", "at once"], "rev-vdW-DF2": ["at once", "at once", "at once"], "optB88-vdW": ["at once", "at once", "at once"], "HSE06-D3(BJ)": ["at once", "at once", "at once"], "ωB97M-V": ["at once", "at once", "at once"]}}}, "fastest_reaction_by_r²SCAN+rVV10_at_250_C": {"equation": "Ru(EtCp)* + H₂ → RuH(EtCp)* + H*, with that H on an atom that held the fragment", "doubts": ["Some of these results are doubtful; see the notes after them."], "sort": "scission of its H–H bond across the fragment's bond to the face", "lengths_at_its_top_Å": {"H–H, parting": 0.97, "H–O, forming": 1.32, "Ru–H, forming": 1.75}, "bader_charge_of_the_gas's_atoms_at_its_end_e": 0.18, "barrier_eV": {"r²SCAN+rVV10": 0.78, "rev-vdW-DF2": 0.73, "optB88-vdW": 0.73, "HSE06-D3(BJ)": 0.75, "ωB97M-V": 0.89, "spread": "0.16 eV (21%)"}, "top_eV": {"r²SCAN+rVV10": 0.54, "rev-vdW-DF2": 0.55, "optB88-vdW": 0.57, "HSE06-D3(BJ)": 0.51, "ωB97M-V": 0.66, "spread": "0.15 eV (28%)"}, "reaction_energy_eV": {"r²SCAN+rVV10": 0.44, "rev-vdW-DF2": 0.46, "optB88-vdW": 0.48, "HSE06-D3(BJ)": 0.34, "ωB97M-V": 0.45, "spread": "0.14 eV (32%)"}, "vibrations": "calculated", "log10_prefactor_per_second_at_250_C": 13.0, "notes_on_the_results": {"doubts": ["By r²SCAN+rVV10 at 250 °C its product mostly falls back, so its rate rests on the assumed further step, and would be higher if that is quicker."]}}, "log10_rate_of_the_fastest_reaction_per_site_per_second": {"r²SCAN+rVV10": [-15.8, -14.6, -13.8], "rev-vdW-DF2": [-16.1, -14.9, -14.0], "optB88-vdW": [-16.3, -15.0, -14.2], "HSE06-D3(BJ)": [-14.7, -13.8, -13.1], "ωB97M-V": [-16.0, -14.8, -14.0], "spread": [1.6, 1.2, 1.1]}, "other_reactions": [{"equation": "Ru(EtCp)* + H₂ → RuH* + EtCpH", "no_result": "DFT followed it, but its top, its product or its rate was unsound, so its values are left out. As calculated it wasn't clearly faster than those that are given, though it might be."}]}}, "comparison": {"about": "These are calculated steps on ideal slabs, and no forecast of whether or where a film grows, even where the methods agree. A rule that we built on such steps called 22 of 50 published cases of selective deposition rightly (44%), where always saying “no selectivity” gets 25. What follows comes from the same states as the rates above. The precursor's uptake is how often an empty site gains it for at least a second. Where the bound molecule stays that long, every collision is assumed to count, less any that a calculated saddle before that state turns back. Otherwise it's the collisions times the chance of its likeliest reaction that leaves its central atom there. It has a range where a product can fall back or carry that atom off, or where the whole molecule, if it ignored its neighbours, would fill most sites but leaves within a second, as the further step that uses that state up takes a second or no time. Where r²SCAN+rVV10 has a by-product leave within that second, its calculated exit is the further step, and gives no range.", "log10_of_the_precursor's_uptake_on_Ru(0001)_over_that_on_HfO₂": {"r²SCAN+rVV10": ["0.0 to 6.3", 6.2, 6.2], "rev-vdW-DF2": [8.8, 8.3, 7.9], "optB88-vdW": ["0.0 to 4.0", 4.3, 4.6], "spread": [8.8, 4.0, 3.3]}, "at_250_C": "By r²SCAN+rVV10, on Ru(0001) the precursor binds by 3.2 eV and stays, and is assumed to be taken up at every collision, which is an upper limit, as any barrier on its way in is left out. On Ru(0001) its bound state already has a bond far longer than in the gas, and so is partly reacted. On HfO₂ the precursor is taken up by reacting (O–H* + Ru(EtCp)(dmpd) → O–Ru(EtCp)* + Hdmpd), at about 10^-2 s⁻¹. Its calculated uptake is at least tenfold faster on Ru(0001) by all 3 methods."}}